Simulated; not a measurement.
{"formula": "Na3Tl3VCl8", "space_group": "R-3m", "property": "effective masses", "method": {"name": "r²SCAN+U+rVV10 without spin–orbit coupling or phonons, as the bare bands' conductivity masses, averaged over each edge's carriers at 300 K", "program": "The DFT code and BoltzTraP2 26.3.1"}, "notes": ["A carrier's mass is the harmonic mean over directions.", "The distance to the next band is the least at one k-point, among the states within 0.1 eV of the edge.", "A density-of-states mass is that of one band with both spins which would hold as many carriers.", "Spin–orbit coupling on its heavy atoms can change the masses markedly.", "The moments are held in their order, which a real crystal may have lost at 300 K. Another order, even of nearly the same energy, can halve or double a heavy mass.", "These masses can depend strongly on the U, and with the same U two codes differed by a quarter in one of our tests. Real carriers in such a crystal may hop as small polarons, which are left out.", "Coordinates of k are in the reciprocal axes of the conventional cell.", "The remaining notes are on the crystal's structure and ground state.", "In our tests on five chlorides and bromides, the gap in r²SCAN with a U was up to 1.5 eV too narrow.", "With spin–orbit coupling a gap in r²SCAN+U+rVV10 is usually too narrow, so it needn't be nearer the real one than the gap without.", "r²SCAN+U+rVV10 can choose the wrong magnetic order, or give one to a crystal that really has none."], "caution": "Some of these results are doubtful; see the notes after them.", "values": {"electron_mass_mₑ": 0.64, "electron_masses_by_direction_mₑ": {"in the ab plane": 0.59, "along c": 0.77}, "electron_density_of_states_mass_mₑ": 0.56, "effective_density_of_conduction_states_at_300_K_per_cm3": 1e+19, "conduction_bottom_at": "Γ", "distance_to_the_next_conduction_band_of_its_spin_eV": 0.53, "distance_to_the_conduction_bottom_of_the_other_spin_eV": 0.01, "hole_mass_mₑ": 6.8, "hole_masses_by_direction_mₑ": {"in the ab plane": 9.6, "along c": 4.3}, "hole_density_of_states_mass_mₑ": 11, "effective_density_of_valence_states_at_300_K_per_cm3": 9.4e+20, "valence_top_at": "zone-boundary point k = (0.5, 0, 0.5)", "distance_to_the_next_valence_band_of_its_spin_eV": 0.0, "distance_to_the_valence_top_of_the_other_spin_eV": 1.38}, "structure": {"cell": {"a": 7.97, "c": 22.142}, "sites": [["Na", "9d", 0.5, 0, 0.5], ["Tl", "9e", 0.5, 0, 0], ["V", "3b", 0, 0, 0.5], ["Cl", "6c", 0, 0, 0.2359], ["Cl", "18h", 0.1521, 0.8479, 0.5643]], "relaxed_in": "r²SCAN+U+rVV10 (U = 1 eV on V)", "starting_structure": "a calculated one from the Alexandria database"}, "ground_state": {"method": "r²SCAN+U+rVV10", "program": "dft", "energy_above_hull_meV_per_atom": 41, "magnetic_order": "ferromagnetic", "kind_of_order_is_decided_in_this_method": false}, "notes_on_the_results": {"notes": ["Two bands of one spin meet at the valence top, to within 5 meV.", "The remaining notes are on the crystal's structure and ground state.", "The magnetic order is undecided, since the lowest states are too close to rank with confidence. The spins lie 8.0 Å or more apart and hardly couple, so they would be paramagnetic at all but the lowest temperatures."], "on_the_method": {"known_error": "We have no test on magnets or on bands as narrow as its holes', whose masses depend strongly on the functional and the U, and whose real carriers often hop as small polarons."}}, "run_times": {"this_property": ["r²SCAN+U+rVV10 single point with band energies, 6 runs (15 atoms, 128 k-points, spin-polarised): from 8 s (bands at 24 k-points) to 65 s (bands at 320 k-points) on 16 vCPUs, summing to 2.7 min.", "BoltzTraP2, band interpolation and Boltzmann transport (15 atoms, 5 bands, 352 irreducible k-points): 6 s on 4 vCPUs (AMD EPYC).", "Together these used 43 vCPU-minutes."]}}